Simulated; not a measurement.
{"series": "The size of Au on a site of Al in metals", "what_changes": "the host", "about": "These values are gathered from the members' own records, and the series may have further members that aren't given here. A pair of members is compared in the methods that have both. The methods disagree on it if two put it in opposite orders, each by more than any stated margin, and it's otherwise too close to tell if one is within that margin. Signs are counted likewise. A percentage is null where the mean size is within the margin. Agreement between methods doesn't show that they're right.", "quantities": [{"quantity": "the relaxation volume, in Å³", "methods_and_checks": ["Plane-wave PAW DFT, from supercells' stresses, with each method on its own lattice. On about 4×4×4 k-points the main method (PBEsol, or RPBE in Fe, Co and Ni) missed 63 measured volumes of solutes and vacancies in elemental metals by just over 25% of their mean size on average, with every clear sign right, which narrowly fails a mark that was set beforehand. It was worst in iron and for both vacancies that were checked, whose contractions came out about twice the measured ones. No compound was checked. The series' departures from straight lines depend on the k-mesh, and are unsure."], "members": [{"member": "B2 NiAl", "PBEsol": 4.4, "r²SCAN": 4.7, "RPBE": 5.2}, {"member": "B2 RuAl", "PBEsol": 4.7, "r²SCAN": 5.0, "RPBE": 5.3}, {"member": "L1₂ Al3Sc", "PBEsol": 0.5, "r²SCAN": 0.9, "RPBE": 1.2}, {"member": "θ-phase CuAl2", "PBEsol": 0.6, "r²SCAN": 1.1, "RPBE": 1.7}], "agreement": {"margin": 0.7, "all methods": {"on_each_member's_sign": {"agree": 2, "disagree": 0, "too_close_to_tell": 2}, "on_each_pair's_order": {"agree": 4, "disagree": 0, "too_close_to_tell": 2}}, "r²SCAN against PBEsol": {"on_each_member's_sign": {"agree": 2, "disagree": 0, "too_close_to_tell": 2}, "on_each_pair's_order": {"agree": 4, "disagree": 0, "too_close_to_tell": 2}, "mean_difference": 0.375, "mean_absolute_difference_as_percent_of_the_mean_size": 14.7, "mean_absolute_difference_in_changes_between_members_as_percent_of_their_mean_size": 4.3}, "RPBE against PBEsol": {"on_each_member's_sign": {"agree": 2, "disagree": 0, "too_close_to_tell": 2}, "on_each_pair's_order": {"agree": 4, "disagree": 0, "too_close_to_tell": 2}, "mean_difference": 0.8, "mean_absolute_difference_as_percent_of_the_mean_size": 31.4, "mean_absolute_difference_in_changes_between_members_as_percent_of_their_mean_size": 9.8}}}]}